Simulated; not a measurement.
{"formula": "GaNbO4", "space_group": "P2/c", "property": "Raman spectrum", "method": {"name": "harmonic modes at Γ, from force constants, Born charges and Raman tensors by perturbation theory in r²SCAN, with Placzek's formula for a powder's areas at 532 nm and 300 K, off resonance", "program": "The DFT code, with our own scripts for the modes, their symmetries and their areas", "known_error": "In our tests on 40 insulators, half of 110 measured Raman lines were met within 1.4%, and nine in ten within 7%; the line of largest area was the one that is measured strongest in 8 of 10 crystals (whose spectra we took from memory), and no efficiency was set against a measured one."}, "notes": ["Strongest means of largest area. Widths aren't calculated, and a narrow line may stand taller.", "Only a few kinds of bond are examined in naming a mode's motion, so it may also stretch others.", "The remaining notes are on the crystal's structure and ground state.", "In a wide-gap oxide of Ti, V, Nb, Ta, Mo or W, the gap in r²SCAN is typically 0 to 15% below the measured edge of absorption, by our tests."], "values": {"lines_allowed_by_symmetry": 18, "strongest_line_cm-1": 826, "strongest_line_percent_of_area": 22, "strongest_line_efficiency_1e-9_per_cm_per_sr": 290, "total_efficiency_1e-9_per_cm_per_sr": 1300, "lines": [{"frequency_cm-1": 138, "symmetry": "Bg", "area_percent_of_strongest": 30, "kinetic_energy_and_motion": "Nb 66%, Ga 29%"}, {"frequency_cm-1": 146, "symmetry": "Ag", "area_percent_of_strongest": 7, "kinetic_energy_and_motion": "Ga 53%, Nb 39%"}, {"frequency_cm-1": 180, "symmetry": "Bg", "area_percent_of_strongest": 4, "kinetic_energy_and_motion": "Ga 68%, Nb 29%"}, {"frequency_cm-1": 224, "symmetry": "Bg", "area_percent_of_strongest": 8, "kinetic_energy_and_motion": "O 86%"}, {"frequency_cm-1": 227, "symmetry": "Bg", "area_percent_of_strongest": 16, "kinetic_energy_and_motion": "Ga 60%, Nb 33%"}, {"frequency_cm-1": 268, "symmetry": "Ag", "area_percent_of_strongest": 38, "kinetic_energy_and_motion": "Ga 43%, Nb 39%, O 18%"}, {"frequency_cm-1": 318, "symmetry": "Ag", "area_percent_of_strongest": 35, "kinetic_energy_and_motion": "O 89%"}, {"frequency_cm-1": 343, "symmetry": "Bg", "area_percent_of_strongest": 7, "kinetic_energy_and_motion": "O 96%"}, {"frequency_cm-1": 367, "symmetry": "Bg", "area_percent_of_strongest": 6, "kinetic_energy_and_motion": "Nb 45%, O 31%, Ga 24%"}, {"frequency_cm-1": 371, "symmetry": "Ag", "area_percent_of_strongest": 46, "kinetic_energy_and_motion": "O 99%; stretches Ga–O"}, {"frequency_cm-1": 407, "symmetry": "Bg", "area_percent_of_strongest": 19, "kinetic_energy_and_motion": "O 91%; stretches Ga–O"}, {"frequency_cm-1": 437, "symmetry": "Ag", "area_percent_of_strongest": 39, "kinetic_energy_and_motion": "O 97%"}, {"frequency_cm-1": 475, "symmetry": "Bg", "area_percent_of_strongest": 19, "kinetic_energy_and_motion": "O 93%; stretches Nb–O"}, {"frequency_cm-1": 503, "symmetry": "Ag", "area_percent_of_strongest": 53, "kinetic_energy_and_motion": "O 98%; stretches Nb–O"}, {"frequency_cm-1": 622, "symmetry": "Bg", "area_percent_of_strongest": 22, "kinetic_energy_and_motion": "O 98%; stretches Ga–O and Nb–O"}, {"frequency_cm-1": 653, "symmetry": "Ag", "area_percent_of_strongest": 7, "kinetic_energy_and_motion": "O 94%; stretches Nb–O"}, {"frequency_cm-1": 717, "symmetry": "Bg", "area_percent_of_strongest": "<1", "kinetic_energy_and_motion": "O 90%; stretches Nb–O"}, {"frequency_cm-1": 826, "symmetry": "Ag", "area_percent_of_strongest": 100, "kinetic_energy_and_motion": "O 97%; stretches Nb–O and Ga–O"}], "optical_modes_by_where_symmetry_allows_them": {"Raman": "8Ag + 10Bg", "infrared": "7Au + 8Bu"}, "mean_electronic_permittivity": 5.02}, "structure": {"cell": {"a": 4.612, "b": 5.575, "c": 4.95, "beta": 90.89}, "sites": [["Ga", "2e", 0, 0.1657, 0.25], ["Nb", "2f", 0.5, 0.6849, 0.25], ["O", "4g", 0.2287, 0.1135, 0.9224], ["O", "4g", 0.2717, 0.3862, 0.4205]], "relaxed_in": "r²SCAN", "starting_structure": "a calculated one from the Alexandria database"}, "ground_state": {"method": "r²SCAN", "program": "dft", "energy_above_hull_meV_per_atom": 0, "magnetic_order": "none"}, "notes_on_the_results": {"notes": ["In the vibration at 826 cm⁻¹, with the largest move of an atom taken as 0.1 Å, the first-order changes of length include +0.02 to +0.11 Å for Nb–O (1.89 to 2.15 Å long, and changing most at 1.89) and −0.06 to −0.05 Å for Ga–O (1.94 to 2.06 Å long).", "For the three strongest lines, the sites with at least 15% of the kinetic energy are: O1 (77%) and O2 (20%) in the Ag line at 826 cm⁻¹; O2 (87%) in the Ag line at 503 cm⁻¹; O1 (82%) and O2 (17%) in the Ag line at 371 cm⁻¹. An element's sites are numbered in the structure's order.", "A separate calculation of its harmonic spectrum, by frozen waves, found no imaginary mode at its own wavevectors."]}, "run_times": {"this_property": ["r²SCAN DFPT Γ-point phonons, permittivity and Born charges with their ground state (12 atoms, 72 k-points, further k-points of its own for the field's response): 17 s on 16 vCPUs (AMD EPYC).", "r²SCAN DFPT Raman tensors and χ⁽²⁾ with their ground state (12 atoms, 48 k-points, 80-point k-mesh for the density and further k-points of its own for the field's response): 95 s on 16 vCPUs (Intel Xeon).", "Together these used 30 vCPU-minutes."]}}